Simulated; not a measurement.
{"formula": "BaCaWF7", "space_group": "P2_1/c", "property": "effective masses", "method": {"name": "r²SCAN+U without spin–orbit coupling or phonons, as the bare bands' conductivity masses, averaged over each edge's carriers at 300 K", "program": "The DFT code and BoltzTraP2 26.3.1"}, "notes": ["A carrier's mass is the harmonic mean over directions.", "The distance to the next band is the least at one k-point, among the states within 0.1 eV of the edge.", "Spin–orbit coupling on its heavy atoms can change the masses markedly.", "The moments are held in their order, which a real crystal may have lost at 300 K. Another order, even of nearly the same energy, can halve or double a heavy mass.", "Values are capped at 50 mₑ. A heavier mass is only rough, and the interpolation's noise can make it far too light.", "These masses can depend strongly on the U, and with the same U two codes differed by a quarter in one of our tests. Real carriers in such a crystal may hop as small polarons, which are left out.", "Coordinates of k are in the reciprocal axes of the conventional cell.", "The remaining notes are on the crystal's structure and ground state.", "The gap in r²SCAN+U may be too narrow, but a U on Mo or W can also open a gap in a crystal that is really a metal.", "The magnetic orders were compared without spin–orbit coupling, which is strong on W, and can change which is lowest.", "r²SCAN+U can choose the wrong magnetic order, or give one to a crystal that really has none."], "caution": "Some of these results are doubtful; see the notes after them.", "values": {"electron_mass_mₑ": 0.56, "electron_masses_by_direction_mₑ": {"at 15° from a": 0.54, "along b": 0.56, "at 15° from the normal to the ab plane": 0.59}, "electron_density_of_states_mass_mₑ": 0.55, "effective_density_of_conduction_states_at_300_K_per_cm3": 1e+19, "conduction_bottom_at": "Γ", "distance_to_the_next_conduction_band_of_its_spin_eV": 0.83, "hole_mass_mₑ": "over 50", "hole_masses_by_direction_mₑ": {"at 6° from [10−1]": "over 50", "at 24° from the normal to the bc plane": "over 50", "along b": "over 50"}, "hole_density_of_states_mass_mₑ": 26, "effective_density_of_valence_states_at_300_K_per_cm3": 3.3e+21, "valence_top_at": "zone-boundary point k = (0.5, 0, 0)", "distance_to_the_next_valence_band_of_its_spin_eV": 0.0}, "structure": {"cell": {"a": 5.749, "b": 10.933, "c": 9.673, "beta": 90.62}, "sites": [["Ba", "4e", 0.2273, 0.151, 0.4769], ["Ca", "4e", 0.1946, 0.572, 0.3581], ["W", "4e", 0.3049, 0.656, 0.7035], ["F", "4e", 0.0035, 0.7438, 0.7747], ["F", "4e", 0.0851, 0.5183, 0.1465], ["F", "4e", 0.1595, 0.5073, 0.6005], ["F", "4e", 0.2034, 0.7346, 0.5185], ["F", "4e", 0.3869, 0.1055, 0.8891], ["F", "4e", 0.4184, 0.5588, 0.8746], ["F", "4e", 0.4873, 0.6931, 0.279]], "relaxed_in": "r²SCAN+U (U = 3 eV on W)", "starting_structure": "a calculated one from the Alexandria database"}, "ground_state": {"method": "r²SCAN+U", "program": "dft", "energy_above_hull_meV_per_atom": 67, "magnetic_order": "antiferromagnetic", "kind_of_order_is_decided_in_this_method": false}, "notes_on_the_results": {"notes": ["Holes, whose edge lies at the zone-boundary point k = (0.5, 0, 0): 120 mₑ at 6° from [10−1], 150 at 24° from the normal to the bc plane and 5500 along b, with a harmonic mean of 200. Their density-of-states mass, with all bands and valleys, is 26.1 mₑ. At the edge's own wavevector, the next band of its spin lies 0.04 eV lower. Among the states within 0.1 eV of the edge, that vertical distance falls to zero.", "The remaining notes are on the crystal's structure and ground state.", "The lowest calculated mixture of competing phases rests on the fitted energy of W, with which that metal's compounds are usually off by 0.1 eV for each of its atoms, and seldom by over 0.3. Alloys and other metal-rich compounds of W are left out in r²SCAN+U, and one of them might lower the mixture.", "The magnetic order is undecided, since the lowest states are too close to rank with confidence.", "The gap depends on the order: in r²SCAN+U and on the same k-points, another state, with a net moment of 1.5 μB per formula unit, has a gap that is 0.13 eV narrower.", "The ground state's band edges weren't searched for again with spin–orbit coupling, so its gap with that may be too wide."], "on_the_method": {"known_error": "We have no test on magnets or on bands as narrow as its holes', whose masses depend strongly on the functional and the U, and whose real carriers often hop as small polarons."}}, "run_times": {"this_property": ["r²SCAN+U single point with band energies, 5 runs (40 atoms, 60 k-points, spin-polarised): from 81 s (bands at 46 k-points) to 8.6 min (bands at 320 k-points) on 16 vCPUs, summing to 20 min.", "BoltzTraP2, band interpolation and Boltzmann transport (40 atoms, 14 bands, 433 irreducible k-points): 9 s on 4 vCPUs (Intel Xeon).", "Together these used 5.5 vCPU-hours."]}}